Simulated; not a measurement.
{"material": "ScAs on 3C-SiC(001)", "family": "contacts to silicon carbide", "design": {"semiconductor": "3C-SiC", "face": "(001)", "contact": "ScAs"}, "name": "ScAs on 3C-SiC(001)", "semiconductor": "3C-SiC", "semiconductor_face": "(001)", "contact": "ScAs", "contact_structure": "rock salt", "contact_space_group": "Fm-3m", "spin": "none, so any magnetic order is left out", "terminating_element": null, "segregated_element": null, "method": "Periodic cells of alternating semiconductor and contact, each with two interfaces and its own orientation of the contact, which takes the strain. The learned potential PET-MAD chose each cell's endings and arrangement. Our DFT code then relaxed all but the semiconductor's middle in r²SCAN (PAW, 480 eV). A barrier joins r²SCAN's Fermi level to the bulk's HSE06 band edges through the electrostatic potential in that middle, with spin–orbit coupling in the valence edge. It and the interface energy are means of the cell's two interfaces. The interface energy is against the bulk semiconductor and the strained contact, whose strain energy is the learned potential's, at the chemical potentials given, which are in the middle of any range that is left free, and against the pure element for any added atoms. That with no reservoir has each cell at the potentials that favour it least, of those that the two crystals allow. A relaxation has settled once its forces are under 0.12 eV/Å and the next step promises under 0.03 eV, or once they are under 0.35 eV/Å and two steps have gained under 0.03 eV.", "check_against_measurements": {"summary": "This method failed its comparison with measurements on such contacts. Against 8 published barriers of cleanly laid or reacted contacts on bare 6H-SiC, it was 0.39 eV off (root mean square), and 0.18 eV too high on average. Seven more, on oxygen-covered 3C-SiC, were 0.71 eV too low. Over all 15, the difference between two contacts was 0.51 eV off, which is worse than the 0.41 eV of predicting none, and had the right sign in only 12 of 23 pairs that differ by 0.2 eV or more. Most compounds, and interface energies, are unchecked. The calculated gaps are 0.11 to 0.14 eV under the measured ones in Hara's thesis (Kyoto University). So these values are this method's, and aren't known to be a real contact's.", "properties": {}}, "notes": ["with one cell, the barrier is that of the arrangement found, and another search could give a different one", "arsenic's chemical potential is against its layers as r²SCAN relaxed them, which lie much further apart than in grey arsenic", "every interface is clean and at 0 K; the search lets the outer 3 to 4 Å of each crystal mix, which for a reactive metal can take up most or all of the contact, as that may be only 11 Å thick", "the search is short and can miss the lowest arrangement, and the barriers have no image lowering or band bending", "the k-mesh is shifted to leave out the zone's centre, so states at a band's very edge aren't sampled; a negative barrier means that the Fermi level lies in the band, and its size is rough", "VASP supplied the band edges' small steps from the k-mesh to the true extrema, and the spin–orbit shift"], "electron_barrier_eV": 0.58, "hole_barrier_eV": 1.65, "hse06_band_gap_eV": 2.22, "interface_energy_J_per_m2": 2.47, "interface_energy_with_no_reservoir_J_per_m2": 2.9, "values_are": "means over the cells", "cells_without_a_result": 0, "barrier_standard_error_eV": 0.27, "barrier_standard_error_is": "from the 0.27 eV by which such a contact's cells usually scatter", "chemical_potentials_against_the_elements_eV": {"Si": -0.36, "C": -0.36, "Sc": -1.61, "As": -1.61}, "cells": [{"contact_face": "(100)", "contact_strains_percent": [0.6, 0.6], "area_angstrom2": 75.8, "formula": "C72As30Sc31Si79", "electron_barrier_eV": 0.58, "hole_barrier_eV": 1.65, "interface_energy_J_per_m2": 2.47, "k_mesh": [4, 4, 1], "largest_force_eV_per_angstrom": 0.075, "relaxation_settled": true, "thickest_mixed_layer_angstrom": 0.0, "contact_atoms": 61, "contact_atoms_over_3.6_angstrom_from_the_semiconductors": 40, "structure_from_the_learned_potential": {"lattice_angstrom": [[6.157, 6.157, 0.0], [-6.157, 6.157, 0.0], [-4.044, 0.851, 38.307]], "species": ["As", "As", "Sc", "Sc", "Sc", "As", "As", "As", "Sc", "Sc", "Sc", "Sc", "As", "As", "Sc", "Sc", "Sc", "As", "As", "As", "Si", "Si", "Si", "Si", "Si", "Si", "Si", "Si", "C", "C", "C", "C", "C", "C", "C", "C", "Si", "Si", "Si", "Si", "Si", "Si", "Si", "Si", "C", "C", "C", "C", "C", "C", "C", "C", "Si", "Si", "Si", "Si", "Si", "Si", "Si", "Si", "C", "C", "C", "C", "C", "C", "C", "C", "Si", "Si", "Si", "Si", "Si", "Si", "Si", "Si", "C", "C", "C", "C", "C", "C", "C", "C", "Si", "Si", "Si", "Si", "Si", "Si", "Si", "Si", "C", "C", "C", "C", "C", "C", "C", "C", "Si", "Si", "Si", "Si", "Si", "Si", "Si", "Si", "C", "C", "C", "C", "C", "C", "C", "C", "Si", "Si", "Si", "Si", "Si", "Si", "Si", "Si", "C", "C", "C", "C", "C", "C", "C", "C", "Si", "Si", "Si", "Si", "Si", "Si", "Si", "Si", "C", "C", "C", "C", "C", "C", "C", "C", "Si", "Si", "Si", "Si", "Si", "Si", "Si", "Si", "C", "C", "C", "C", "C", "C", "C", "C", "Si", "Si", "Si", "Si", "Si", "Si", "Si", "Sc", "As", "As", "As", "As", "As", "Sc", "Sc", "Sc", "Sc", "Sc", "Sc", "Sc", "Sc", "Sc", "Sc", "As", "As", "As", "As", "As", "Sc", "Sc", "Sc", "Sc", "Sc", "As", "As", "As", "As", "As", "Sc", "Sc", "Sc", "Sc", "Sc", "As", "As", "As", "As", "As"], "cartesian_positions_angstrom": [[1.892, 10.152, -15.606], [4.264, 5.27, -15.606], [3.08, 7.711, -15.663], [-0.636, 8.947, -15.614], [-5.521, 6.477, -15.622], [-3.079, 7.711, -15.545], [-0.624, 2.778, -15.528], [0.624, 6.486, -15.53], [1.826, 4.035, -15.56], [-1.823, 5.227, -15.552], [1.842, 10.197, -12.943], [4.317, 5.221, -12.944], [-0.638, 9.024, -12.947], [-5.517, 6.393, -12.954], [0.486, 6.608, -12.848], [-0.483, 2.655, -12.842], [-3.079, 7.71, -12.813], [-1.836, 5.145, -12.576], [1.838, 4.118, -12.577], [3.077, 7.706, -12.127], [1.451, 1.543, -10.423], [-1.445, 7.702, -10.42], [-1.208, 10.816, -10.337], [1.206, 10.745, -10.334], [-1.296, 1.587, -10.299], [1.296, 7.66, -10.299], [-1.191, 4.667, -10.291], [1.187, 4.577, -10.291], [-1.521, 9.237, -9.291], [-4.638, 6.167, -9.291], [1.563, 6.127, -9.269], [-1.566, 3.119, -9.268], [-1.525, 6.183, -9.258], [1.524, 3.061, -9.258], [4.639, 6.204, -9.244], [1.515, 9.2, -9.243], [-3.07, 9.237, -8.211], [-3.088, 6.164, -8.211], [3.097, 6.157, -8.189], [3.059, 9.244, -8.189], [-0.016, 9.234, -8.153], [-6.142, 6.168, -8.155], [0.001, 6.168, -8.138], [-0.002, 3.076, -8.138], [-3.079, 7.7, -7.105], [3.088, 4.615, -7.103], [-3.089, 4.628, -7.103], [3.078, 7.7, -7.096], [-0.0, 10.78, -7.076], [-0.0, 4.621, -7.071], [-0.001, 7.699, -7.062], [-0.0, 1.545, -7.061], [-4.616, 4.622, -5.991], [4.617, 4.618, -5.991], [-1.551, 4.621, -5.992], [1.55, 4.62, -5.992], [-4.608, 7.702, -5.989], [-1.548, 7.695, -5.99], [4.611, 7.697, -5.987], [1.545, 7.7, -5.987], [-1.544, 3.081, -4.903], [-1.544, 6.157, -4.902], [-4.616, 6.161, -4.902], [1.543, 3.083, -4.902], [1.543, 6.158, -4.902], [1.542, 9.239, -4.901], [-1.542, 9.235, -4.902], [4.615, 6.157, -4.901], [0.0, 0.0, -3.81], [0.0, 3.079, -3.81], [-3.079, 3.079, -3.81], [-3.079, 6.157, -3.81], [3.079, 3.079, -3.81], [3.079, 6.157, -3.81], [0.0, 6.157, -3.81], [0.0, 9.236, -3.81], [0.0, 1.539, -2.721], [0.0, 4.618, -2.721], [-3.079, 4.618, -2.721], [-3.079, 7.696, -2.721], [3.079, 4.618, -2.721], [3.079, 7.696, -2.721], [0.0, 7.696, -2.721], [0.0, 10.775, -2.721], [1.539, 10.775, -1.633], [1.539, 1.539, -1.633], [4.618, 7.696, -1.633], [-1.539, 4.618, -1.633], [-1.539, 7.696, -1.633], [4.618, 4.618, -1.633], [1.539, 4.618, -1.633], [1.539, 7.696, -1.633], [-4.618, 6.157, -0.544], [1.539, 3.079, -0.544], [-1.539, 3.079, -0.544], [-1.539, 6.157, -0.544], [-1.539, 9.236, -0.544], [4.618, 6.157, -0.544], [1.539, 6.157, -0.544], [1.539, 9.236, -0.544], [-3.079, 3.079, 0.544], [-3.079, 6.157, 0.544], [0.0, 0.0, 0.544], [0.0, 3.079, 0.544], [0.0, 6.157, 0.544], [0.0, 9.236, 0.544], [3.079, 3.079, 0.544], [3.079, 6.157, 0.544], [-3.079, 4.618, 1.633], [-3.079, 7.696, 1.633], [0.0, 1.539, 1.633], [0.0, 4.618, 1.633], [0.0, 7.696, 1.633], [0.0, 10.775, 1.633], [3.079, 4.618, 1.633], [3.079, 7.696, 1.633], [4.618, 7.696, 2.721], [-1.539, 4.618, 2.721], [-4.618, 4.618, 2.721], [1.539, 1.539, 2.721], [1.539, 4.618, 2.721], [1.539, 7.696, 2.721], [-1.539, 7.696, 2.721], [4.618, 4.618, 2.721], [-1.539, 3.079, 3.81], [-1.539, 6.157, 3.81], [-4.618, 6.157, 3.81], [1.539, 3.079, 3.81], [1.539, 6.157, 3.81], [1.539, 9.236, 3.81], [-1.539, 9.236, 3.81], [4.618, 6.157, 3.81], [0.005, 0.006, 4.891], [0.002, 3.077, 4.907], [-3.074, 3.083, 4.895], [-3.078, 6.148, 4.9], [3.074, 3.08, 4.897], [3.07, 6.151, 4.895], [0.003, 6.149, 4.898], [0.0, 9.233, 4.895], [0.004, 10.786, 5.972], [3.073, 7.698, 5.977], [-3.082, 7.692, 5.98], [0.003, 7.681, 5.987], [0.01, 1.533, 6.002], [3.051, 4.618, 5.999], [-3.061, 4.61, 6.011], [0.001, 4.62, 6.011], [4.615, 4.617, 7.041], [4.605, 7.687, 7.058], [-1.552, 7.693, 7.057], [1.534, 10.765, 7.069], [1.546, 7.716, 7.069], [-4.591, 7.705, 7.105], [-1.514, 4.601, 7.119], [1.517, 4.602, 7.131], [-1.481, 9.238, 8.039], [-4.578, 6.131, 8.147], [4.579, 6.136, 8.164], [1.544, 9.257, 8.203], [-1.55, 3.051, 8.202], [1.491, 3.079, 8.222], [1.546, 6.174, 8.208], [-1.534, 6.17, 8.233], [-0.06, 8.965, 9.178], [-0.022, 2.557, 9.179], [0.019, 0.182, 9.211], [-3.088, 5.871, 9.251], [0.015, 6.571, 9.241], [3.084, 6.466, 9.24], [-3.08, 3.128, 9.33], [3.228, 3.314, 9.53], [-3.355, 7.343, 11.268], [0.273, 6.038, 11.553], [3.91, 4.838, 11.729], [-0.88, 2.489, 11.642], [1.45, 9.802, 11.791], [-2.309, 4.797, 11.798], [2.811, 7.427, 11.781], [-5.932, 6.074, 11.887], [-0.844, 8.55, 11.875], [1.46, 3.662, 12.054], [3.959, 4.885, 14.508], [0.248, 6.126, 14.525], [-0.971, 2.423, 14.522], [1.49, 9.785, 14.531], [-3.419, 7.301, 14.579], [-2.204, 4.886, 14.499], [2.73, 7.334, 14.497], [-0.993, 8.54, 14.527], [-5.888, 6.124, 14.548], [1.498, 3.635, 14.592], [-0.963, 8.568, 17.262], [-2.203, 4.86, 17.266], [2.731, 7.334, 17.245], [1.494, 3.641, 17.294], [-5.9, 6.1, 17.283], [-0.971, 2.412, 17.252], [3.963, 4.87, 17.243], [-3.431, 7.329, 17.262], [1.492, 9.796, 17.264], [0.262, 6.1, 17.235], [-3.436, 7.327, 20.0], [1.506, 9.794, 19.998], [0.263, 6.094, 19.972], [-0.97, 2.404, 20.006], [3.962, 4.879, 19.975], [2.726, 7.33, 19.974], [1.497, 3.637, 19.991], [-5.884, 6.104, 20.028], [-0.967, 8.562, 19.99], [-2.205, 4.866, 20.018]]}, "structure_relaxed_in_r2scan": {"lattice_angstrom": [[6.157, 6.157, 0.0], [-6.157, 6.157, 0.0], [-4.042, 0.86, 38.284]], "species": ["As", "As", "Sc", "Sc", "Sc", "As", "As", "As", "Sc", "Sc", "Sc", "Sc", "As", "As", "Sc", "Sc", "Sc", "As", "As", "As", "Si", "Si", "Si", "Si", "Si", "Si", "Si", "Si", "C", "C", "C", "C", "C", "C", "C", "C", "Si", "Si", "Si", "Si", "Si", "Si", "Si", "Si", "C", "C", "C", "C", "C", "C", "C", "C", "Si", "Si", "Si", "Si", "Si", "Si", "Si", "Si", "C", "C", "C", "C", "C", "C", "C", "C", "Si", "Si", "Si", "Si", "Si", "Si", "Si", "Si", "C", "C", "C", "C", "C", "C", "C", "C", "Si", "Si", "Si", "Si", "Si", "Si", "Si", "Si", "C", "C", "C", "C", "C", "C", "C", "C", "Si", "Si", "Si", "Si", "Si", "Si", "Si", "Si", "C", "C", "C", "C", "C", "C", "C", "C", "Si", "Si", "Si", "Si", "Si", "Si", "Si", "Si", "C", "C", "C", "C", "C", "C", "C", "C", "Si", "Si", "Si", "Si", "Si", "Si", "Si", "Si", "C", "C", "C", "C", "C", "C", "C", "C", "Si", "Si", "Si", "Si", "Si", "Si", "Si", "Si", "C", "C", "C", "C", "C", "C", "C", "C", "Si", "Si", "Si", "Si", "Si", "Si", "Si", "Sc", "As", "As", "As", "As", "As", "Sc", "Sc", "Sc", "Sc", "Sc", "Sc", "Sc", "Sc", "Sc", "Sc", "As", "As", "As", "As", "As", "Sc", "Sc", "Sc", "Sc", "Sc", "As", "As", "As", "As", "As", "Sc", "Sc", "Sc", "Sc", "Sc", "As", "As", "As", "As", "As"], "cartesian_positions_angstrom": [[1.883, 10.147, -15.602], [4.274, 5.261, -15.602], [3.078, 7.703, -15.683], [-0.649, 8.919, -15.588], [-5.512, 6.49, -15.599], [-3.081, 7.707, -15.529], [-0.63, 2.775, -15.525], [0.63, 6.479, -15.523], [1.846, 4.032, -15.556], [-1.847, 5.224, -15.55], [1.819, 10.191, -12.934], [4.339, 5.217, -12.934], [-0.625, 9.011, -12.93], [-5.532, 6.399, -12.937], [0.466, 6.605, -12.844], [-0.469, 2.645, -12.849], [-3.079, 7.704, -12.753], [-1.839, 5.131, -12.573], [1.838, 4.117, -12.573], [3.079, 7.702, -12.121], [1.458, 1.549, -10.398], [-1.452, 7.692, -10.398], [-1.205, 10.811, -10.347], [1.206, 10.745, -10.348], [-1.305, 1.584, -10.287], [1.306, 7.657, -10.285], [-1.201, 4.666, -10.274], [1.201, 4.576, -10.274], [-1.518, 9.23, -9.289], [-4.638, 6.168, -9.288], [1.565, 6.126, -9.253], [-1.565, 3.114, -9.254], [-1.522, 6.182, -9.244], [1.522, 3.059, -9.244], [4.642, 6.206, -9.24], [1.516, 9.192, -9.24], [-3.062, 9.234, -8.21], [-3.094, 6.163, -8.21], [3.107, 6.16, -8.187], [3.051, 9.236, -8.187], [-0.012, 9.228, -8.158], [-6.145, 6.169, -8.157], [0.003, 6.166, -8.13], [-0.003, 3.073, -8.13], [-3.078, 7.698, -7.1], [3.093, 4.614, -7.1], [-3.092, 4.624, -7.101], [3.078, 7.698, -7.084], [0.0, 10.777, -7.078], [-0.0, 4.619, -7.064], [-0.0, 7.696, -7.054], [0.0, 1.544, -7.053], [-4.619, 4.623, -5.994], [4.62, 4.615, -5.994], [-1.554, 4.621, -5.992], [1.554, 4.617, -5.992], [-4.607, 7.702, -5.99], [-1.55, 7.694, -5.99], [4.611, 7.695, -5.985], [1.546, 7.7, -5.985], [-1.544, 3.081, -4.9], [-1.545, 6.156, -4.898], [-4.616, 6.16, -4.899], [1.545, 3.081, -4.898], [1.544, 6.156, -4.9], [1.542, 9.24, -4.898], [-1.541, 9.234, -4.899], [4.616, 6.154, -4.898], [0.0, 0.0, -3.81], [0.0, 3.079, -3.81], [-3.079, 3.079, -3.81], [-3.079, 6.157, -3.81], [3.079, 3.079, -3.81], [3.079, 6.157, -3.81], [0.0, 6.157, -3.81], [0.0, 9.236, -3.81], [0.0, 1.539, -2.721], [0.0, 4.618, -2.721], [-3.079, 4.618, -2.721], [-3.079, 7.696, -2.721], [3.079, 4.618, -2.721], [3.079, 7.696, -2.721], [0.0, 7.696, -2.721], [0.0, 10.775, -2.721], [1.539, 10.775, -1.633], [1.539, 1.539, -1.633], [4.618, 7.696, -1.633], [-1.539, 4.618, -1.633], [-1.539, 7.696, -1.633], [4.618, 4.618, -1.633], [1.539, 4.618, -1.633], [1.539, 7.696, -1.633], [-4.618, 6.157, -0.544], [1.539, 3.079, -0.544], [-1.539, 3.079, -0.544], [-1.539, 6.157, -0.544], [-1.539, 9.236, -0.544], [4.618, 6.157, -0.544], [1.539, 6.157, -0.544], [1.539, 9.236, -0.544], [-3.079, 3.079, 0.544], [-3.079, 6.157, 0.544], [0.0, 0.0, 0.544], [0.0, 3.079, 0.544], [0.0, 6.157, 0.544], [0.0, 9.236, 0.544], [3.079, 3.079, 0.544], [3.079, 6.157, 0.544], [-3.079, 4.618, 1.633], [-3.079, 7.696, 1.633], [0.0, 1.539, 1.633], [0.0, 4.618, 1.633], [0.0, 7.696, 1.633], [0.0, 10.775, 1.633], [3.079, 4.618, 1.633], [3.079, 7.696, 1.633], [4.618, 7.696, 2.721], [-1.539, 4.618, 2.721], [-4.618, 4.618, 2.721], [1.539, 1.539, 2.721], [1.539, 4.618, 2.721], [1.539, 7.696, 2.721], [-1.539, 7.696, 2.721], [4.618, 4.618, 2.721], [-1.539, 3.079, 3.81], [-1.539, 6.157, 3.81], [-4.618, 6.157, 3.81], [1.539, 3.079, 3.81], [1.539, 6.157, 3.81], [1.539, 9.236, 3.81], [-1.539, 9.236, 3.81], [4.618, 6.157, 3.81], [0.005, 0.005, 4.897], [0.002, 3.077, 4.911], [-3.076, 3.085, 4.898], [-3.082, 6.149, 4.9], [3.076, 3.082, 4.9], [3.071, 6.152, 4.898], [0.005, 6.153, 4.898], [0.0, 9.236, 4.898], [0.006, 10.787, 5.977], [3.072, 7.701, 5.978], [-3.085, 7.692, 5.969], [0.008, 7.685, 5.979], [0.008, 1.532, 6.006], [3.06, 4.62, 5.995], [-3.07, 4.612, 6.006], [0.002, 4.624, 6.004], [4.616, 4.614, 7.055], [4.601, 7.688, 7.065], [-1.555, 7.695, 7.047], [1.531, 10.769, 7.084], [1.545, 7.723, 7.078], [-4.587, 7.7, 7.107], [-1.521, 4.606, 7.106], [1.527, 4.607, 7.122], [-1.476, 9.221, 8.026], [-4.582, 6.135, 8.154], [4.588, 6.14, 8.171], [1.545, 9.262, 8.214], [-1.568, 3.069, 8.191], [1.498, 3.086, 8.2], [1.55, 6.166, 8.192], [-1.541, 6.165, 8.204], [-0.065, 8.937, 9.185], [-0.025, 2.603, 9.143], [0.016, 0.24, 9.218], [-3.081, 5.898, 9.244], [0.014, 6.556, 9.191], [3.08, 6.45, 9.246], [-3.085, 3.129, 9.33], [3.24, 3.311, 9.507], [-3.372, 7.348, 11.293], [0.257, 6.021, 11.532], [3.913, 4.825, 11.722], [-0.877, 2.454, 11.641], [1.447, 9.805, 11.809], [-2.309, 4.767, 11.784], [2.8, 7.444, 11.745], [-5.927, 6.034, 11.899], [-0.847, 8.55, 11.871], [1.452, 3.66, 12.032], [3.943, 4.89, 14.512], [0.25, 6.126, 14.554], [-0.972, 2.411, 14.537], [1.51, 9.781, 14.541], [-3.412, 7.307, 14.593], [-2.194, 4.885, 14.49], [2.73, 7.334, 14.492], [-0.981, 8.545, 14.528], [-5.887, 6.116, 14.546], [1.494, 3.634, 14.578], [-0.964, 8.574, 17.259], [-2.201, 4.865, 17.271], [2.734, 7.335, 17.239], [1.492, 3.637, 17.3], [-5.897, 6.099, 17.294], [-0.968, 2.412, 17.25], [3.963, 4.868, 17.236], [-3.429, 7.33, 17.257], [1.493, 9.8, 17.26], [0.263, 6.097, 17.232], [-3.436, 7.331, 19.989], [1.508, 9.792, 19.982], [0.272, 6.098, 19.956], [-0.968, 2.408, 20.001], [3.953, 4.878, 19.958], [2.726, 7.33, 19.965], [1.5, 3.644, 19.986], [-5.883, 6.105, 20.021], [-0.967, 8.562, 19.971], [-2.207, 4.869, 20.011]]}}], "notes_on_the_results": {"notes": ["the search could add or remove atoms at the chemical potentials given, as if from a reservoir, and the interface energy includes what that gained; had the two crystals been their only source, with pure elements left over, the same cells would give 2.90 J/m², or less if those elements reacted in turn"]}, "run_times": ["structure search with the learned potential PET-MAD (212 atoms): 839 s on 16 vCPUs (AMD EPYC).", "r²SCAN relaxation in our DFT code (212 atoms): 151 s on 16 vCPUs (AMD EPYC).", "r²SCAN single point in our DFT code (212 atoms): 1,139 s on 16 vCPUs (AMD EPYC)."]}